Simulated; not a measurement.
{"formula": "BaNpTiO6", "space_group": "P-31c", "property": "effective masses", "method": {"name": "r²SCAN without spin–orbit coupling or phonons, as the bare bands' conductivity masses, averaged over each edge's carriers at 300 K", "program": "The DFT code and BoltzTraP2 26.3.1"}, "notes": ["A carrier's mass is the harmonic mean over directions.", "The distance to the next band is the least at one k-point, among the states within 0.1 eV of the edge.", "A density-of-states mass is that of one band with both spins which would hold as many carriers.", "The moments are held in their order, which a real crystal may have lost at 300 K. Another order, even of nearly the same energy, can halve or double a heavy mass.", "Values are capped at 50 mₑ. A heavier mass is only rough, and the interpolation's noise can make it far too light.", "In reality an actinide's 5f bands are much changed by spin–orbit coupling and by correlation, which are left out, so the figures for any edge that is made of them are only a rough guide.", "The remaining notes are on the crystal's structure and ground state.", "A partly filled 5f shell has several states in r²SCAN, and a calculation can end in one that is up to 0.1 eV per atom above the lowest, with another gap and another ranking of the magnetic orders.", "The ground state's moments on neptunium are the spins alone, without the orbital moments that spin–orbit coupling brings. The real moments on neptunium, and their order, may be quite different, or they may vanish.", "r²SCAN puts the filled 5f levels of neptunium too high and the empty ones too low, so the real gap may be much wider than r²SCAN's, as it was by 1.5 to 2 eV in our tests of three dioxides.", "With spin–orbit coupling a gap in r²SCAN is usually too narrow, so it needn't be nearer the real one than the gap without.", "r²SCAN can choose the wrong magnetic order, or give one to a crystal that really has none."], "caution": "Some of these results are doubtful; see the notes after them.", "values": {"electron_mass_mₑ": 13, "electron_masses_by_direction_mₑ": {"in the ab plane": 9.5, "along c": "over 50"}, "electron_density_of_states_mass_mₑ": 14, "effective_density_of_conduction_states_at_300_K_per_cm3": 1.3e+21, "conduction_bottom_at": "M", "distance_to_the_next_conduction_band_of_its_spin_eV": 0.0, "distance_to_the_conduction_bottom_of_the_other_spin_eV": 0.15, "hole_mass_mₑ": "over 50", "hole_masses_by_direction_mₑ": {"in the ab plane": "over 50", "along c": 24}, "hole_density_of_states_mass_mₑ": 13, "effective_density_of_valence_states_at_300_K_per_cm3": 1.2e+21, "valence_top_at": "Γ", "distance_to_the_next_valence_band_of_its_spin_eV": 0.0, "distance_to_the_valence_top_of_the_other_spin_eV": 0.76}, "structure": {"cell": {"a": 5.432, "c": 11.334}, "sites": [["Ba", "2b", 0, 0, 0], ["Np", "2c", "1/3", "2/3", 0.25], ["Ti", "2d", "2/3", "1/3", 0.25], ["O", "12i", 0.0119, 0.3878, 0.6538]], "relaxed_in": "r²SCAN", "starting_structure": "a calculated one from the Alexandria database"}, "ground_state": {"method": "r²SCAN", "program": "dft", "energy_above_hull_meV_per_atom": 44, "magnetic_order": "ferromagnetic", "kind_of_order_is_decided_in_this_method": false}, "notes_on_the_results": {"notes": ["Electrons, whose edge lies at M: 9.50 mₑ in the ab plane and 85 along c, with a harmonic mean of 13.5. Their density-of-states mass, that of one band with both spins which would hold as many carriers as all their valleys do, is 13.7 mₑ. At the edge's own wavevector, the next band of its spin lies 0.03 eV higher. Among the states within 0.1 eV of the edge, that vertical distance falls to zero. The other spin's edge lies about 0.15 eV higher.", "Holes, whose edge lies at Γ: 130 mₑ in the ab plane and 23.8 along c, with a harmonic mean of 52. Their density-of-states mass, that of one band with both spins which would hold as many carriers as all their valleys do, is 13.2 mₑ. At the edge's own wavevector, the next band of its spin lies 0.11 eV lower. Among the states within 0.1 eV of the edge, that vertical distance falls to zero. The other spin's edge lies about 0.76 eV lower.", "The gap of these bands, 1.87 eV, is well under HSE06's, 3.51, so their edges may be other states than the real ones, or have other shapes.", "The remaining notes are on the crystal's structure and ground state.", "The magnetic order is undecided, since the lowest states are too close to rank with confidence.", "The gap depends on the order: in r²SCAN and on the same k-points, another state, with opposed spins and no net moment, has a gap that is 0.07 eV wider."], "on_the_method": {"known_error": "We have no test on magnets or on bands as narrow as its electrons' and holes', whose masses depend strongly on the functional, and whose real carriers often hop as small polarons."}}, "run_times": {"this_property": ["r²SCAN single point with band energies, 5 runs (18 atoms, 192 k-points, spin-polarised): from 14 s (bands at 35 k-points) to 70 s (bands at 320 k-points) on 16 vCPUs, summing to 3.2 min.", "BoltzTraP2, band interpolation and Boltzmann transport (18 atoms, 16 bands, 99 irreducible k-points): 10 s on 4 vCPUs (AMD EPYC).", "Together these used 51 vCPU-minutes."]}}